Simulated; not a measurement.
{"formula": "Mg9Si5", "space_group": "P6_3/m", "property": "surface energy and work function", "of": {"face": "(0 0 0 1)", "terminations": ["Mg3Si, with Si at 1.83 Å beneath it as cut", "Si, with Mg3Si at 0.20 Å beneath it as cut"]}, "method": {"name": "r²SCAN on a slab", "program": "dft", "known_error": "In our r²SCAN tests, work functions were 0.2 eV too low on average and up to 0.7 (37 faces of 16 crystals), and five elements' mean surface energies within 21% of measurement; compounds' are untested."}, "notes": ["The surface stress is rough: in our test on one face of a metal, it went from 0.8 to 1.9 N/m with the mesh and the thickness.", "The cut breaks 20.4 Mg–Mg (3.21 to 3.25 Å) and 20.4 Mg–Si (2.74 to 2.91 Å) bonds per nm², for the two new faces together.", "The slab's two sides differ, so its energy and stress are their means, and any pair of numbers is in the order of the terminations.", "The slab is bare and stoichiometric. A learned potential (PET-OMat) chose its cut and starting positions, from which r²SCAN relaxed it, with its middle held. A reconstruction may have been missed, and no other thickness was tried."], "caution": "The crystal's structure or ground state is in some doubt; see the notes after the results.", "structure": {"cell": {"a": 7.141, "c": 12.287}, "sites": [["Mg", "6h", 0.3459, 0.0719, 0.25], ["Mg", "12i", 0.0843, 0.679, 0.0831], ["Si", "2c", "1/3", "2/3", 0.25], ["Si", "4e", 0, 0, 0.1007], ["Si", "4f", "1/3", "2/3", 0.5871]], "relaxed_in": "r²SCAN", "starting_structure": "a calculated one from the Materials Project", "slab": {"atoms": 28, "thickness_A": 12.3, "surface_cell": {"a": 7.14, "b": 7.14, "gamma": 120.0}}}, "values": {"mean_surface_energy_J_per_m2": 0.98, "work_function_eV": [3.13, 3.55], "mean_tensile_surface_stress_averaged_over_directions_N_per_m": -0.7, "outer_atoms_move_out_from_slab_middle_A": [{"Mg": -0.25, "Si": 0.04}, {"Si": -0.55}]}, "ground_state": {"method": "r²SCAN", "program": "dft", "energy_above_hull_meV_per_atom": 70, "magnetic_order": "none"}, "notes_on_the_results": {"notes": ["The slab has a gap of 0.17 eV, at whose middle the Fermi level is taken.", "Another cut of this face gives 0.99 J/m², as the mean of its two sides.", "Another cut of this face gives 1.03 J/m².", "The remaining notes are on the crystal's structure and ground state.", "Learned potentials relaxed some other structures of this formula and put them higher, and DFT didn't calculate them, so one may still be lower.", "In r²SCAN, a gap as narrow as this crystal's is often half the real one, or less."]}, "run_times": {"this_property": ["The learned potential PET-OMat, first guess at the structure, which DFT may not use (28 atoms): 12 s on 4 vCPUs (AMD EPYC).", "The learned potential PET-OMat, screening and relaxations of candidate slabs, 4 runs: from 52 s (at most 128 atoms, 1 face) to 5.4 min (at most 200 atoms, 3 faces) on 16 vCPUs, summing to 14 min.", "r²SCAN relaxation in a fixed cell, 6 runs (cell with vacuum): from 80 s (28 atoms, 36 k-points, 5 steps) to 33 min (112 atoms, 9 k-points, 6 steps) on 16 vCPUs, summing to 56 min.", "r²SCAN single point, 10 runs: from 17 s (28 atoms, 384 k-points) to 12 min (112 atoms, 20 k-points, cell with vacuum) on 16 vCPUs, summing to 28 min.", "r²SCAN single point with band energies, 3 runs (cell with vacuum): from 24 s (28 atoms, 64 k-points, bands at 8 k-points) to 8.7 min (56 atoms, 40 k-points, bands at 17 k-points) on 16 vCPUs (Intel Xeon), summing to 9.8 min.", "Together these used 29 vCPU-hours.", "These runs were for 6 cuts of its faces together."]}}